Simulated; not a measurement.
{"formula": "Y2NiPtSi4", "space_group": "Amm2", "property": "relaxed structure and formation energy", "method": {"name": "r²SCAN", "program": "dft", "known_error": "On alloys and other crystals with few anions or none in our tests, it missed measured formation enthalpies by 0.05 eV per atom and volumes by 1.5% on average. Its competing phases and elements may have used any of our builds. Put on one zero, their energies agreed within 0.13 meV per atom in nine of ten, but about one magnetic run in fifty ended in another state."}, "notes": ["A learned potential took the relaxation's first steps, and DFT finished it. No distortion of lower symmetry was looked for, except any that an order of spins or orbitals brings, so the crystal may be unstable against one.", "The values with spin–orbit coupling rest on a further run, with no atom moved. All the others leave it out.", "The hull is built from a list of measured and predicted phases of these elements, in the same method. Most of those were relaxed by a learned potential and then loosely by DFT, which in a few left the potential's cell as it was.", "In our tests the cohesive energies of 22 transition metals missed by 0.4 eV per atom on average, and a compound carries its elements' errors in proportion.", "The states at the Fermi level are averaged over about 0.1 eV.", "A label such as Y1 counts that element's sites, in the structure's order.", "The formation energy is relative to hcp Y (ferromagnetic in r²SCAN, unlike the real metal; the moments lower that metal by about 40 meV per Y atom), ferromagnetic fcc Ni, fcc Pt and diamond Si.", "Our list of phases has no other structure of this formula, so none was compared."], "values": {"formation_energy_eV_per_atom": -0.949, "energy_above_hull_meV_per_atom": 11, "cohesive_energy_eV_per_atom": 5.61, "band_gap_eV": 0.0, "states_at_fermi_level_per_eV_per_atom": 0.34, "unenhanced_sommerfeld_coefficient_mJ_per_K2_per_mol_of_atoms": 0.8, "density_g_per_cm3": 6.61, "volume_Å3_per_atom": 17.09, "magnetic_order": "none", "formation_energy_with_spin_orbit_eV_per_atom": -0.948, "band_gap_with_spin_orbit_eV": 0.0, "states_at_fermi_level_with_spin_orbit_per_eV_per_atom": 0.34, "dimensions_of_bonding": 3, "is_polar": true, "nearest_neighbours_Å": {"Ni–Si": 2.26, "Pt–Si": 2.37, "Y–Si": 3.05}, "neighbours": {"Y1": "10 Si at 3.07 to 3.31 Å and 4 Pt at 3.13 Å", "Y2": "10 Si (4 at 3.05, 4 at 3.07 and 2 at 3.09 Å) and 4 Ni at 3.09 Å", "Ni": "5 Si (1 at 2.26, 2 at 2.31 and 2 at 2.32 Å) and 4 Y at 3.09 Å", "Pt": "5 Si (1 at 2.37 and 4 at 2.43 Å) and 4 Y at 3.13 Å", "Si1 and Si4": "2 Ni at 2.31 to 2.32 Å, 2 Pt at 2.43 Å, 4 Si at 2.86 Å and 4 Y at 3.07 to 3.31 Å", "Si2": "1 Ni at 2.26 Å, 2 Si at 2.38 Å and 6 Y (4 at 3.05 and 2 at 3.11 Å)", "Si3": "1 Pt at 2.37 Å, 2 Si at 2.38 Å and 6 Y (4 at 3.07 and 2 at 3.09 Å)"}, "shortest_distances_of_other_pairs_Å": {"Ni–Pt": 3.78, "Y–Y": 3.99}, "lowest_mixture_of_other_formulas": [{"formula": "YNiSi2", "space_group": "Cmcm", "share_of_atoms": 0.5, "formation_energy_eV_per_atom": -0.872, "structure_is_from": "the Materials Project"}, {"formula": "Y2Pt3Si5", "space_group": "Ibam", "share_of_atoms": 0.312, "formation_energy_eV_per_atom": -1.024, "structure_is_by_analogy": true}, {"formula": "Y2PtSi3", "space_group": "P6/mmm", "share_of_atoms": 0.188, "formation_energy_eV_per_atom": -1.089, "structure_is_by_analogy": true}], "energy_above_that_mixture_meV_per_atom": 11}, "structure": {"cell": {"a": 4.044, "b": 4.04, "c": 16.731}, "sites": [["Y", "2a", 0, 0, 0], ["Y", "2b", 0.5, 0, 0.2057], ["Ni", "2a", 0, 0, 0.7764], ["Pt", "2b", 0.5, 0, 0.4244], ["Si", "2a", 0, 0, 0.3441], ["Si", "2a", 0, 0, 0.6413], ["Si", "2b", 0.5, 0, 0.5663], ["Si", "2b", 0.5, 0, 0.8436]], "relaxed_in": "r²SCAN", "before_relaxation": {"source": "a calculated one from the Open Quantum Materials Database", "space_group": "Amm2", "cell": {"a": 4.072, "b": 4.059, "c": 16.758}, "sites": [["Y", "2a", 0, 0, 0], ["Y", "2b", 0.5, 0, 0.2048], ["Ni", "2a", 0, 0, 0.7757], ["Pt", "2b", 0.5, 0, 0.4237], ["Si", "2a", 0, 0, 0.3435], ["Si", "2a", 0, 0, 0.6403], ["Si", "2b", 0.5, 0, 0.5659], ["Si", "2b", 0.5, 0, 0.8428]]}}, "notes_on_the_results": {"notes": ["No lower state came from starting with parallel or opposed spins."]}, "run_times": {"relaxation_and_ground_state": ["The learned potential PET-OMat, first guess at the structure, which DFT may not use (8 atoms): 11 s on 4 vCPUs (AMD EPYC).", "r²SCAN single point, 7 runs (8 atoms): from 11 s (288 k-points, light settings) to 24 s (630 k-points) on 4 vCPUs (AMD EPYC), summing to 2.0 min.", "r²SCAN single point, 4 runs (16 atoms, spin-polarised, light settings): from 13 s to 17 s (both of those: 144 k-points) on 16 vCPUs (AMD EPYC), summing to 61 s.", "r²SCAN relaxation, 2 runs (8 atoms): 12 s (270 k-points, 6 steps) and 15 s (630 k-points, 4 steps) on 16 vCPUs (AMD EPYC).", "r²SCAN single point with band energies (8 atoms, 320 k-points, bands at 292 k-points): 12 s on 16 vCPUs (AMD EPYC).", "r²SCAN single point with density of states (8 atoms, 189 k-points, 1,512-point k-mesh for the density of states): 13 s on 16 vCPUs (AMD EPYC).", "r²SCAN+SOC single point with density of states (8 atoms, 189 k-points, 1,512-point k-mesh for the density of states): 35 s on 16 vCPUs (AMD EPYC).", "Together these used 48 vCPU-minutes."]}}